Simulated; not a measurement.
{"formula": "Ba4Sr8Ca", "space_group": "R-3m", "property": "surface energy and work function", "of": {"face": "(1 0 -1 1)", "termination": "Sr, with Ba at 0.46 Å, Sr at 0.90 Å, Sr at 1.35 Å, Ba at 1.82 Å, Sr at 2.28 Å and Ca at 2.72 Å beneath it as cut"}, "method": {"name": "r²SCAN on a slab", "program": "dft", "known_error": "In our r²SCAN tests, work functions were 0.2 eV too low on average and up to 0.7 (37 faces of 16 crystals), and five elements' mean surface energies within 21% of measurement; compounds' are untested."}, "notes": ["The surface stress is rough: in our test on one face of a metal, it went from 0.8 to 1.9 N/m with the mesh and the thickness.", "The cut breaks 14.3 Ba–Sr (4.19 to 4.90 Å), 7.2 Sr–Sr (4.21 to 4.79 Å), 1.6 Sr–Ca (4.18 Å) and 0.8 Ba–Ba (4.24 Å) bonds per nm², for the two new faces together.", "The slab is bare and stoichiometric. A learned potential (PET-OMat) chose its cut and starting positions, from which r²SCAN relaxed it. A reconstruction may have been missed, and no other thickness was tried."], "values": {"surface_energy_J_per_m2": 0.45, "work_function_eV": 2.46, "tensile_surface_stress_averaged_over_directions_N_per_m": 0.0, "outer_atoms_move_out_from_slab_middle_A": {"Sr": -0.11}}, "structure": {"cell": {"a": 6.863, "c": 54.643}, "sites": [["Ba", "6c", 0, 0, 0.1529], ["Ba", "6c", 0, 0, 0.3835], ["Sr", "6c", 0, 0, 0.0749], ["Sr", "6c", 0, 0, 0.2318], ["Sr", "6c", 0, 0, 0.3087], ["Sr", "6c", 0, 0, 0.4609], ["Ca", "3a", 0, 0, 0]], "relaxed_in": "r²SCAN", "starting_structure": "a calculated one from the Alexandria database", "slab": {"atoms": 26, "thickness_A": 11.8, "surface_cell": {"a": 6.86, "b": 18.64, "gamma": 100.6}}}, "ground_state": {"method": "r²SCAN", "program": "dft", "energy_above_hull_meV_per_atom": 27, "magnetic_order": "none"}, "run_times": {"this_property": ["The learned potential PET-OMat, first guess at the structure, which DFT may not use (13 atoms): 8 s on 4 vCPUs (AMD EPYC).", "The learned potential PET-OMat, screening and relaxations of candidate slabs, 3 runs (at most 112 atoms): from 22 s (1 face) to 3.5 min (17 faces) on 16 vCPUs, summing to 4.7 min.", "r²SCAN relaxation in a fixed cell, 4 runs (cell with vacuum, 5 steps): from 11 s (13 atoms, 36 k-points) to 3.0 min (39 atoms, 12 k-points) on 16 vCPUs, summing to 6.8 min.", "r²SCAN single point, 7 runs: from 37 s (26 atoms, 24 k-points, cell with vacuum) to 3.8 min (26 atoms, 160 k-points) on 16 vCPUs, summing to 13 min.", "r²SCAN single point (13 atoms, 64 k-points, cell with vacuum): 66 s on 4 vCPUs (Intel Xeon).", "Together these used 6.6 vCPU-hours.", "These runs were for 4 cuts of its faces together."]}}